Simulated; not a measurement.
{"property": "hyperfine couplings of a paramagnetic defect, as ESR and ENDOR would see them", "host": "wurtzite AlN", "formula": "AlN", "defect": "Ge on a site of Al next to Li on a site of Al", "symbol": "Ge_Al–Li_Al", "charge": 1, "spin_S": "1", "method": "Every coupling is calculated by DFT, and not measured, in the plane-wave PAW program VASP 6.6.1 (a patched build), with the tensors as in Szász, Hornos, Marsman and Gali (Phys. Rev. B 88, 075202). Each is under its method's name: the screened hybrid HSE06; DD-PBE0, an unscreened hybrid with a share of 1/ε∞ = 0.236 of exact exchange (with ε∞ from r²SCAN in our DFT code); the meta-GGA r²SCAN; or the GGA PBEsol. With less exact exchange a trapped carrier tends to spread further. The cell has 160 sites, on r²SCAN's lattice from our DFT code, with the Γ point alone, a cutoff of 435 eV and the PAW files Al_GW, Ge_d_GW, Li_sv_GW and N. The starting structure and the spin came from an earlier search over sites, shapes and spins, in r²SCAN and HSE06 in our DFT code. HSE06 relaxed it at that spin, aiming at forces under 0.05 eV/Å. Each method was then made self-consistent at that one structure and spin, from HSE06's orbitals. To show the one k-point's error, which is probably smaller in the hybrids, PBEsol was also run on a 2×2×2 Monkhorst–Pack mesh. The contact term includes VASP's perturbative term for the core's polarisation at N, which VASP finds with a GGA's potential in every method. It leaves out the frozen core's polarisation at Al and Ge. No zero-field splitting is given, since this method can't give one for spins on heavier atoms or on separate anions. The calculation is scalar-relativistic, with no spin–orbit coupling, and so has no g shift and no orbital term. It has no vibrations either. Nuclear spins, moments and abundances are from EasySpin's table, after Stone (IAEA INDC(NDS)-0658 and 0650).", "lab_check": "For nuclei other than transition-metal guests' own, the method passed its check against 73 measured couplings of 45 centres: HSE06's median error in a coupling's size was 7%, with 65 within 30%. DD-PBE0's was 7%, r²SCAN's 10% and PBEsol's 19%. HSE06's median error in 16 measured quadrupole couplings' sizes was 8%, and 58 of 71 centres had the point group of their source's model. Signs weren't checked, and many of the measured values were read from abstracts or from others' tables. Another 8 measured centres have no finished calculation.", "known_error": "In tests in HSE06 on a few centres, the largest coupling of the atom with the most spin changed by up to 7% in a cell twice as large (5 centres, in SiC, AlN, Si₃N₄ and HfO₂), by up to 3% with a higher cutoff and finer grids (9 centres), and by under 1% when relaxed further (10). In the first two of those tests, weaker couplings changed by up to 11% and 6%. All of those were at the Γ point. For five more centres in smaller cells of InGaZnO₄, In₂O₃ and ZnO, three of them at a mean-value point, the higher cutoff and finer grids changed none by over 4%. In narrower gaps the spin reaches further, and the errors are larger: for Se⁺ in Si, in PBEsol, 512 sites on a mesh changed the nearest Si's coupling by about 20%, and a weaker one by over a factor of two. Each PAW file was tested on a few small radicals or free ions, against all-electron X2C in PySCF in the same functional, with the coupling's operator by our own code. Each isotope below has VASP's error in a for the worst test with s-like spin, and for the worst with pure p or d spin, whose a comes from polarisation alone, where there was such a test. Those errors are percentages of the all-electron HSE06 value, and a positive one lies on the side away from zero. With p or d spin, much of r²SCAN's and PBEsol's difference from HSE06 in a is this error in the core's treatment, so b and the atoms' spins compare the functionals more fairly. The field gradients weren't tested in that way. Quadrupole couplings of B, Zn, Ga, Ge and In may be somewhat off. Searching 61 defects again, with three times the random moves, found a lower state at 7 of their 183 stable charges (4%).", "definitions": "Couplings are for H = S·A·I, with the state's whole spin S, and include the sign of the isotope's magnetic moment. The isotropic part a is the contact term. The axial part b is half of the dipolar principal value of largest size, so an axial tensor has a + 2b along its axis and a − b across it. At g = 2, 28.0 MHz splits a line by 1 mT. Vzz is the electric field gradient's principal value of largest size, and η is |Vxx − Vyy|/|Vzz|. In the methods other than HSE06, b and Vzz are from the principal values whose axes lie nearest to HSE06's. An atom's spin is the net spin, in electrons, of all the space that is nearer to it than to any other atom, so a vacancy's is shared among its neighbours. The parts by angular momentum are those within its PAW sphere, which misses much of a diffuse orbital and can take in some of a neighbour's. Places are in Å from the defect's middle. They and the axes are in the Cartesian frame of the primitive cell below. A small v is a vacancy.", "notes": ["Another state, with Sz = 0, was relaxed too, and in HSE06 lies 0.00 eV above this one, which is too close to tell which is the ground state. That one has opposed spins, and so is a mixture of spin states, whose own energies usually lie further apart.", "The quadrupole coupling of Al may be somewhat too small, through its PAW file.", "The quadrupole coupling of Li may be somewhat too large. "], "structure_in_HSE06": {"in_words": "One Ge lies on a 4-fold site of Al, with 4 N at 1.82 to 1.89 Å. One Li lies on a 4-fold site of Al, with 4 N at 1.90 to 2.30 Å. Those two atoms are 3.03 Å apart.", "atoms_as_element_x_y_z_spin": ["Ge -0.78 -1.30 0.08 0.00", "Li 0.78 1.30 -0.08 0.07", "N -0.87 0.42 -0.51 0.03", "N 0.76 -2.20 -0.49 0.00", "N -2.31 -2.22 -0.49 0.00", "N -0.77 -1.32 1.97 0.00", "N 2.43 0.45 -0.50 0.09", "N 0.79 3.41 -0.58 0.77", "N 0.79 1.38 2.21 0.74"]}, "spin_on_all_atoms_by_element": {"HSE06": {"Al": 0.0, "Ge": 0.0, "Li": 0.07, "N": 1.93}, "DD-PBE0": {"Al": 0.0, "Ge": 0.0, "Li": 0.07, "N": 1.92}, "r²SCAN": {"Al": 0.0, "Ge": 0.0, "Li": 0.06, "N": 1.94}, "PBEsol": {"Al": 0.04, "Ge": 0.0, "Li": 0.06, "N": 1.9}, "PBEsol on the mesh": {"Al": 0.04, "Ge": 0.0, "Li": 0.06, "N": 1.9}}, "isotopes": {"⁷Li": {"I": "3/2", "γ/2π_MHz/T": 16.548, "Q_barn": -0.04, "natural_abundance_percent": 92.41, "tests_on_radicals": {"with s-like spin": {"all_electron_a_in_HSE06_MHz": 385, "VASP's_error_percent": {"HSE06": -5, "r²SCAN": -7, "PBEsol": -4}}}}, "⁷³Ge": {"I": "9/2", "γ/2π_MHz/T": -1.49, "Q_barn": -0.19, "natural_abundance_percent": 7.73, "tests_on_radicals": {"with s-like spin": {"all_electron_a_in_HSE06_MHz": -209, "VASP's_error_percent": {"HSE06": -3, "r²SCAN": -4, "PBEsol": 0}}, "with pure p spin": {"all_electron_a_in_HSE06_MHz": -60.2, "VASP's_error_percent": {"HSE06": -12, "r²SCAN": -18, "PBEsol": 1}}, "VASP's_error_in_b_in_HSE06_percent": -1}}, "¹⁴N": {"I": "1", "γ/2π_MHz/T": 3.078, "Q_barn": 0.02044, "natural_abundance_percent": 99.632, "tests_on_radicals": {"with s-like spin": {"all_electron_a_in_HSE06_MHz": 127, "VASP's_error_percent": {"HSE06": 2, "r²SCAN": 13, "PBEsol": 5}}, "with pure p spin": {"all_electron_a_in_HSE06_MHz": 26.2, "VASP's_error_percent": {"HSE06": 6, "r²SCAN": 67, "PBEsol": 22}}, "VASP's_error_in_b_in_HSE06_percent": 3}}, "²⁷Al": {"I": "5/2", "γ/2π_MHz/T": 11.103, "Q_barn": 0.1466, "natural_abundance_percent": 100.0, "tests_on_radicals": {"with s-like spin": {"all_electron_a_in_HSE06_MHz": 640, "VASP's_error_percent": {"HSE06": -1, "r²SCAN": -5, "PBEsol": 0}}, "with pure p spin": {"all_electron_a_in_HSE06_MHz": -118, "VASP's_error_percent": {"HSE06": 4, "r²SCAN": 11, "PBEsol": -4}}, "VASP's_error_in_b_in_HSE06_percent": 0}}}, "about_the_shells": "No symmetry was imposed on the runs. The approximate point group has those of the crystal's operations that keep the nearby atoms within 0.07 Å (0.2 Å in a flexible network, if its bonds match), and the main spins and their couplings within 15%, in HSE06 or on a mesh if one was run. Spins and tensors are averaged over it, since the supercell and its k-point often have less symmetry than the defect. Where they split like nuclei by more than that, the group found is too low. A shell is the nuclei of one element that lie about as far from the defect's middle and whose principal values match within about 5% of the largest, by symmetry or by chance. Its values are their mean, and its place, neighbours and axis are those of one of them. Only the defect's own atoms, those with the most spin and the most strongly coupled are given, and none that lies nearly as close to the defect's image in the next cell. The values are for one frozen structure, whose spin can be gathered on fewer atoms than ESR finds. A real centre that hops or tunnels between like distortions shows their average, and one on another of the host's sites may differ.", "approximate_point_group": "C1", "shells": [{"nucleus": "⁷Li", "count": 1, "role": "the defect's own", "place_Å": "0.78 1.30 -0.08", "from_the_nearest_atom_with_the_most_spin_Å": 2.17, "neighbours": "4 N at 1.90 to 2.30 Å", "spin_on_each_atom": {"HSE06": 0.072, "DD-PBE0": 0.072, "r²SCAN": 0.064, "PBEsol": 0.063, "PBEsol on the mesh": 0.064}, "spin_in_its_sphere_in_HSE06": {"p": 0.008}, "isotropic_a_MHz": {"HSE06": -2.38, "DD-PBE0": -2.48, "PBEsol": -5.12, "PBEsol on the mesh": -5.24}, "axial_b_MHz": {"HSE06": -1.65, "DD-PBE0": -1.63, "r²SCAN": -1.47, "PBEsol": -1.11, "PBEsol on the mesh": -1.11}, "principal_values_in_HSE06_MHz": [-5.67, -1.56, 0.09], "axis_of_b_in_HSE06": "1.00 0.07 0.06", "quadrupole_coupling_eQVzz/h_MHz": {"HSE06": 0.39, "DD-PBE0": 0.39, "r²SCAN": 0.37, "PBEsol": 0.3, "PBEsol on the mesh": 0.3}, "η_in_HSE06": 0.42}, {"nucleus": "⁷³Ge", "count": 1, "role": "the defect's own", "place_Å": "-0.78 -1.30 0.08", "from_the_nearest_atom_with_the_most_spin_Å": 5.01, "neighbours": "4 N at 1.82 to 1.89 Å", "spin_on_each_atom": {"HSE06": 0.0, "DD-PBE0": 0.0, "r²SCAN": 0.0, "PBEsol": 0.0, "PBEsol on the mesh": 0.001}, "isotropic_a_MHz": {"HSE06": 0.35, "DD-PBE0": 0.35, "r²SCAN": 0.52, "PBEsol": 0.56, "PBEsol on the mesh": 0.44}, "axial_b_MHz": {"HSE06": -0.04, "DD-PBE0": -0.04, "r²SCAN": -0.04, "PBEsol": -0.05, "PBEsol on the mesh": -0.05}, "principal_values_in_HSE06_MHz": [0.41, 0.36, 0.28], "quadrupole_coupling_eQVzz/h_MHz": {"HSE06": 23.6, "DD-PBE0": 23.5, "r²SCAN": 22.5, "PBEsol": 21.7, "PBEsol on the mesh": 21.9}, "η_in_HSE06": 0.47}, {"nucleus": "¹⁴N", "count": 1, "role": "the one with the most spin in HSE06", "place_Å": "0.79 3.41 -0.58", "neighbours": "3 Al at 1.89 to 1.92 Å and 1 Li at 2.17 Å", "spin_on_each_atom": {"HSE06": 0.767, "DD-PBE0": 0.764, "r²SCAN": 0.717, "PBEsol": 0.596, "PBEsol on the mesh": 0.597}, "spin_in_its_sphere_in_HSE06": {"s": 0.017, "p": 0.501}, "isotropic_a_MHz": {"HSE06": 9.81, "DD-PBE0": 9.53, "r²SCAN": 20.4, "PBEsol": 6.55, "PBEsol on the mesh": 6.58}, "core's_part_of_a_in_HSE06_MHz": -17.5, "axial_b_MHz": {"HSE06": 17.8, "DD-PBE0": 17.8, "r²SCAN": 16.9, "PBEsol": 13.6, "PBEsol on the mesh": 13.6}, "principal_values_in_HSE06_MHz": [45.4, -8.14, -7.84], "axis_of_b_in_HSE06": "-0.02 0.94 -0.33", "quadrupole_coupling_eQVzz/h_MHz": {"HSE06": 5.77, "DD-PBE0": 5.76, "r²SCAN": 5.36, "PBEsol": 4.3, "PBEsol on the mesh": 4.28}, "η_in_HSE06": 0.04}, {"nucleus": "¹⁴N", "count": 1, "place_Å": "0.79 1.38 2.21", "from_the_nearest_atom_with_the_most_spin_Å": 3.45, "neighbours": "3 Al at 1.89 to 1.90 Å and 1 Li at 2.30 Å", "spin_on_each_atom": {"HSE06": 0.735, "DD-PBE0": 0.732, "r²SCAN": 0.671, "PBEsol": 0.549, "PBEsol on the mesh": 0.556}, "spin_in_its_sphere_in_HSE06": {"s": 0.017, "p": 0.482}, "isotropic_a_MHz": {"HSE06": 10.3, "DD-PBE0": 9.99, "r²SCAN": 19.8, "PBEsol": 6.48, "PBEsol on the mesh": 6.67}, "core's_part_of_a_in_HSE06_MHz": -17.0, "axial_b_MHz": {"HSE06": 17.1, "DD-PBE0": 17.0, "r²SCAN": 15.9, "PBEsol": 12.4, "PBEsol on the mesh": 12.6}, "principal_values_in_HSE06_MHz": [44.5, -7.0, -6.58], "axis_of_b_in_HSE06": "-0.01 0.02 1.00", "quadrupole_coupling_eQVzz/h_MHz": {"HSE06": 5.43, "DD-PBE0": 5.41, "r²SCAN": 4.89, "PBEsol": 3.79, "PBEsol on the mesh": 3.84}, "η_in_HSE06": 0.04}, {"nucleus": "²⁷Al", "count": 1, "place_Å": "-0.82 0.47 2.59", "from_the_nearest_atom_with_the_most_spin_Å": 4.61, "neighbours": "4 N at 1.86 to 1.90 Å", "spin_on_each_atom": {"HSE06": -0.002, "DD-PBE0": -0.002, "r²SCAN": -0.003, "PBEsol": 0.001, "PBEsol on the mesh": 0.001}, "spin_in_its_sphere_in_HSE06": {"s": -0.003, "p": -0.005, "d": 0.004}, "isotropic_a_MHz": {"HSE06": -14.0, "DD-PBE0": -13.9, "r²SCAN": -13.3, "PBEsol": -10.1, "PBEsol on the mesh": -10.3}, "axial_b_MHz": {"HSE06": 0.61, "DD-PBE0": 0.61, "r²SCAN": 0.48, "PBEsol": 0.47, "PBEsol on the mesh": 0.49}, "principal_values_in_HSE06_MHz": [-14.8, -14.4, -12.7], "axis_of_b_in_HSE06": "0.83 0.54 -0.12", "quadrupole_coupling_eQVzz/h_MHz": {"HSE06": -4.0, "DD-PBE0": -4.0, "r²SCAN": -3.82, "PBEsol": -3.84, "PBEsol on the mesh": -3.74}, "η_in_HSE06": 0.7}, {"nucleus": "²⁷Al", "count": 1, "place_Å": "2.41 4.10 0.12", "from_the_nearest_atom_with_the_most_spin_Å": 1.89, "neighbours": "4 N at 1.86 to 1.89 Å", "spin_on_each_atom": {"HSE06": -0.002, "DD-PBE0": -0.002, "r²SCAN": -0.004, "PBEsol": 0.0, "PBEsol on the mesh": 0.0}, "spin_in_its_sphere_in_HSE06": {"s": -0.003, "p": -0.005, "d": 0.004}, "isotropic_a_MHz": {"HSE06": -13.8, "DD-PBE0": -13.7, "r²SCAN": -13.7, "PBEsol": -11.0, "PBEsol on the mesh": -10.8}, "axial_b_MHz": {"HSE06": 0.53, "DD-PBE0": 0.53, "r²SCAN": 0.38, "PBEsol": 0.34, "PBEsol on the mesh": 0.35}, "principal_values_in_HSE06_MHz": [-14.5, -14.1, -12.7], "axis_of_b_in_HSE06": "0.90 0.33 0.30", "quadrupole_coupling_eQVzz/h_MHz": {"HSE06": 4.05, "DD-PBE0": 4.04, "r²SCAN": 3.57, "PBEsol": 3.18, "PBEsol on the mesh": 3.12}, "η_in_HSE06": 0.95}, {"nucleus": "²⁷Al", "count": 2, "place_Å": "-0.83 4.10 0.12", "from_the_nearest_atom_with_the_most_spin_Å": 1.89, "neighbours": "4 N at 1.87 to 1.89 Å", "spin_on_each_atom": {"HSE06": -0.001, "DD-PBE0": -0.001, "r²SCAN": -0.003, "PBEsol": 0.002, "PBEsol on the mesh": 0.001}, "spin_in_its_sphere_in_HSE06": {"s": -0.003, "p": -0.005, "d": 0.004}, "isotropic_a_MHz": {"HSE06": -13.4, "DD-PBE0": -13.3, "r²SCAN": -12.8, "PBEsol": -9.82, "PBEsol on the mesh": -9.78}, "axial_b_MHz": {"HSE06": 0.61, "DD-PBE0": 0.61, "r²SCAN": 0.48, "PBEsol": 0.49, "PBEsol on the mesh": 0.5}, "principal_values_in_HSE06_MHz": [-14.2, -13.8, -12.1], "axis_of_b_in_HSE06": "0.89 -0.31 -0.34", "quadrupole_coupling_eQVzz/h_MHz": {"HSE06": 4.27, "DD-PBE0": 4.26, "r²SCAN": 3.84, "PBEsol": 3.57, "PBEsol on the mesh": 3.56}, "η_in_HSE06": 0.55}, {"nucleus": "²⁷Al", "count": 1, "place_Å": "2.40 0.45 2.58", "from_the_nearest_atom_with_the_most_spin_Å": 4.62, "neighbours": "4 N at 1.87 to 1.90 Å", "spin_on_each_atom": {"HSE06": -0.004, "DD-PBE0": -0.004, "r²SCAN": -0.005, "PBEsol": -0.001, "PBEsol on the mesh": -0.001}, "spin_in_its_sphere_in_HSE06": {"s": -0.003, "p": -0.005, "d": 0.003}, "isotropic_a_MHz": {"HSE06": -13.0, "DD-PBE0": -12.9, "r²SCAN": -12.3, "PBEsol": -9.37, "PBEsol on the mesh": -9.66}, "axial_b_MHz": {"HSE06": 0.51, "DD-PBE0": 0.51, "r²SCAN": 0.38, "PBEsol": 0.4, "PBEsol on the mesh": 0.42}, "principal_values_in_HSE06_MHz": [-13.7, -13.4, -12.0], "axis_of_b_in_HSE06": "0.83 -0.53 0.16", "quadrupole_coupling_eQVzz/h_MHz": {"HSE06": 5.1, "DD-PBE0": 5.1, "r²SCAN": 4.76, "PBEsol": 4.61, "PBEsol on the mesh": 4.59}, "η_in_HSE06": 0.47}], "agreement_between_methods": {"about": "Each is against HSE06. The overlap is 1 − Σ|s − s′|/Σ(|s| + |s′|) over all atoms, and is 1 where their spins are the same. The counts and the mean are over the shells above that have a principal value of 5 MHz or more in HSE06, and the mean is of the changes' sizes, in the principal value whose axis lies nearest to that of HSE06's largest. DD-PBE0 has nearly HSE06's share of exact exchange in this host, so their agreement is little test.", "DD-PBE0": {"overlap_of_the_atoms'_spins": 1.0, "shells_with_the_same_sign_of_a": "7 of 7", "same_strongest_shell": true, "mean_change_in_the_largest_principal_value_percent": 1}, "r²SCAN": {"overlap_of_the_atoms'_spins": 0.94, "shells_with_the_same_sign_of_a": "6 of 6", "same_strongest_shell": true, "mean_change_in_the_largest_principal_value_percent": 9}, "PBEsol": {"overlap_of_the_atoms'_spins": 0.82, "shells_with_the_same_sign_of_a": "7 of 7", "same_strongest_shell": true, "mean_change_in_the_largest_principal_value_percent": 27}}, "host_crystal": {"space_group": "P6_3mc", "primitive_cell_Å": ["3.1071 0.0000 0.0000", "-1.5536 2.6908 0.0000", "0.0000 0.0000 4.9789"], "supercell_matrix": [[-4, 0, 0], [1, -2, 2], [2, 5, 0]], "nearest_image_Å": 12.4}, "run_times": ["a rough start in PBEsol or PBEsol+U, an HSE06 relaxation, and the couplings in HSE06 and then in the three other methods, and in PBEsol on a mesh, in VASP (160 atoms): 5,054 s on 16 vCPUs (AMD EPYC).", "a rough start in PBEsol or PBEsol+U and an HSE06 relaxation of the other state, in VASP (160 atoms): 987 s on 16 vCPUs (AMD EPYC)."]}